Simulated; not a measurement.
{"formula": "Ga2O3", "space_group": "Pbcn", "property": "elastic stiffness", "method": {"name": "r²SCAN, from the stresses under strains of about 1% with the atoms relaxed, at 0 K", "program": "dft", "known_error": "In our tests of r²SCAN on semiconductors and insulators without moments, the bulk modulus was typically 6% from the measured one (167 crystals), and the shear modulus 4%, mostly too high (57)."}, "notes": ["The constants are the independent ones, in Voigt's notation, with x along a and y in the plane of a and b.", "The first three moduli are a polycrystal's, as Hill's means of Reuss's and Voigt's bounds, and they give the sound speeds and the Debye temperature. The hydrostatic bulk modulus is a single crystal's, in the limit of zero pressure. The minimum conductivity is Cahill's estimate of what vibrations alone would carry in the same solid fully disordered, at high temperature, and isn't the crystal's.", "An elastically stable crystal can still have unstable vibrations.", "The remaining notes are on the crystal's structure and ground state.", "The gap in r²SCAN is typically 20 to 30% too narrow, by our tests."], "caution": "The crystal's structure or ground state is in some doubt; see the notes after the results.", "structure": {"cell": {"a": 7.351, "b": 4.996, "c": 5.11}, "sites": [["Ga", "8d", 0.1138, 0.2473, 0.0286], ["O", "4c", 0, 0.9525, 0.25], ["O", "8d", 0.1538, 0.3925, 0.3971]], "relaxed_in": "r²SCAN", "starting_structure": "a calculated one from the Materials Cloud three-dimensional crystals database, as copied in the data set Massive Atomic Diversity"}, "values": {"bulk_modulus_GPa": 235, "shear_modulus_GPa": 108, "young_modulus_GPa": 281, "poisson_ratio": 0.3, "elastically_stable": true, "elastic_constants_GPa": {"C11": 336, "C12": 180, "C13": 177, "C22": 423, "C23": 125, "C33": 396, "C44": 83.5, "C55": 120, "C66": 127}, "density_g_per_cm3": 6.63, "hydrostatic_bulk_modulus_GPa": 235, "bulk_modulus_bounds_GPa": [235, 236], "shear_modulus_bounds_GPa": [105, 111], "universal_anisotropy_index": 0.26, "bulk_over_shear_modulus": 2.18, "young_moduli_along_x_y_z_GPa": [217, 324, 300], "linear_compressibilities_along_x_y_z_per_TPa": [1.53, 1.29, 1.43], "longitudinal_sound_speed_km_per_s": 7.56, "transverse_sound_speed_km_per_s": 4.04, "mean_sound_speed_km_per_s": 4.51, "debye_temperature_K": 637, "minimum_lattice_thermal_conductivity_W_per_m_K": 2.0}, "measured": ["Measured on Ga2O3 (C2/m): Debye temperature 562 K (single crystal, from elastic constants measured by resonant ultrasound spectroscopy).", "Measured on Ga2O3 (C2/m): Debye temperature 738 K.", "Measured on Ga2O3 (C2/m): Poisson's ratio 0.31 (single crystal, resonant ultrasound spectroscopy).", "Measured on Ga2O3 (β, C2/m): Poisson's ratio 0.295 (Voigt average from measured single-crystal stiffnesses).", "Measured on Ga2O3 (β, C2/m): Young's modulus 228 GPa (Voigt average from measured single-crystal stiffnesses).", "Measured on Ga2O3 (C2/m): Young's modulus 209.3 GPa (single crystal, resonant ultrasound spectroscopy).", "Measured on Ga2O3 (β, C2/m): Young's modulus 261 GPa (single crystal, thin suspended crystal, nanomechanical resonator).", "Measured on Ga2O3 (β, C2/m): bulk modulus 202 GPa.", "Measured on Ga2O3 (C2/m): bulk modulus 182.6 GPa (single crystal, resonant ultrasound spectroscopy).", "Measured on Ga2O3 (alpha, R-3c): density 6.44 g/cm³.", "Measured on Ga2O3 (α, R-3c): density 6.48 g/cm³ (293 K).", "Measured on Ga2O3 (corundum, R-3c): density 6.44 g/cm³ (calculated from unit cell).", "Measured on Ga2O3 (β, C2/m): shear modulus 88 GPa (single crystal).", "Measured on Ga2O3 (C2/m): shear modulus 79.9 GPa (single crystal, resonant ultrasound spectroscopy).", "Measured on Ga2O3 (β, C2/m): shear modulus 88 GPa (Voigt average from measured single-crystal stiffnesses)."], "ground_state": {"method": "r²SCAN", "program": "dft", "energy_above_hull_meV_per_atom": 77, "magnetic_order": "none"}, "notes_on_the_results": {"notes": ["The remaining notes are on the crystal's structure and ground state.", "The crystal lies 77 meV per atom above another structure of this formula, a measured one (COD 2004987) in space group C2/m."]}, "run_times": {"this_property": ["r²SCAN relaxation in a fixed cell for the elastic constants, 6 runs (20 atoms, 96 k-points, 4 steps): 11 to 14 s each on 16 vCPUs (AMD EPYC), summing to 75 s."]}}